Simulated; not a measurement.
{"formula": "KNaZrF6", "space_group": "P-31c", "property": "Bader charges", "method": {"name": "r²SCAN, with Bader's analysis of the density", "program": "our DFT code", "known_error": "In our tests on over 100 crystals, our DFT code's and VASP's mean charges of an element differed by 0.01 e in the median, and by about 0.3 e at most, in perchlorates, where our DFT code's match a calculation with all the electrons."}, "notes": ["A Bader charge is not an oxidation state: in a salt it's usually smaller, and in an alloy it also counts how the atoms share the space.", "Our own script averages the atoms' charges, and gives any maximum of the density on a bond between two like atoms of a non-metal or metalloid to those atoms.", "The remaining notes are on the crystal's structure and ground state.", "The gap of a halide in r²SCAN is typically 25 to 35% too narrow, by our tests."], "structure": {"cell": {"a": 5.818, "c": 10.78}, "sites": [["K", "2b", 0, 0, 0], ["Na", "2c", "1/3", "2/3", 0.25], ["Zr", "2d", "2/3", "1/3", 0.25], ["F", "12i", 0.0352, 0.3886, 0.6462]], "relaxed_in": "r²SCAN", "starting_structure": "a calculated one from the Alexandria database"}, "values": {"mean_charges_e": {"K": 0.92, "Na": 0.91, "Zr": 2.86, "F": -0.78}, "mean_basin_volumes_Å3": {"K": 21.0, "Na": 8.2, "Zr": 9.9, "F": 18.6}}, "ground_state": {"method": "r²SCAN", "program": "our DFT code", "energy_above_hull_meV_per_atom": 39, "magnetic_order": "none"}, "notes_on_the_results": {"notes": ["The basins leave out 5% of the cell, where the density is under 0.001 electrons per bohr³."]}, "run_times": {"this_property": ["Our DFT code, r²SCAN single point with Bader charges (18 atoms, 150 k-points): 27 s on 4 vCPUs (Intel Xeon)."]}}